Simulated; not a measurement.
{"material": "amorphous SiO₂/largely crystalline HfO₂ with an oxide layer of Tm", "family": "dipole layers between amorphous silica and largely crystalline hafnia", "design": {"dopant": "Tm", "codopant": null, "share": 50}, "added_cations_1e14_per_cm2": {"Tm": 7.26}, "method": "Learned potentials made this structure. NEP89 quenched the two films, and PET-MAD relaxed them, and then, with every mass set to 25 u, melted the middle of the stack at 5000 K, held it at 3200 K for 4.5 ps, cooled it to 1400 K in 9 ps and then to 100 K, and relaxed it. r²SCAN in our DFT code at 500 eV (PAW, Γ point, dipole correction) then relaxed it for up to 12 steps, towards 0.12 eV/Å. Atoms tagged 0 stayed where the potentials put them, and those tagged 2 moved as one body. The undoped stacks' and crystalline oxides' values were calculated beforehand in our DFT code, with the same PAW files. A threshold shift is the vacuum step of a blank, which is the same stack with a layer of HfO₂, less this stack's. The learned potential is poor for open 4f shells, so it melted Lu in place of Tm, and only the DFT relaxation tells the two apart. There Tm is trivalent, with its 4f electrons held in the core, so their levels are left out of the gap.", "check_against_measurements": "This method missed its check: for six elements, differences between mean shifts were 0.32 V off, where 0.25 was allowed and predicting no change gives 0.44. That supports a large change's direction, and not its size. The other quantities are unchecked. No measured shift was compared for Tm.", "limits": "There is no silicon channel, gate metal or fixed charge, and the layer was put at the interface by hand. The potentials have no explicit long-range electrostatics. PET-MAD's energies favour large dipoles more than r²SCAN's do, so it probably exaggerates differences between layers. The slab's free faces can set its gap. The melt's height is fixed by an assumed volume for each oxide, which the added thickness mostly repeats.", "note": "This is one small glass. Its step scatters from glass to glass by 0.6 to 1.2 V, depending on the layer, so only the mean of many is a prediction. A state's shares are as our DFT code divides it among the atoms, and another division would give other shares.", "caution": "Some of these results are doubtful; see the notes after them.", "zero_of_the_shifts": "The blank only adds HfO₂ to HfO₂, which should shift nothing, yet its vacuum step lies 0.26 ± 0.05 V from that of the stack with no layer, for an unknown cause. So the zero of these shifts is unsure by about that much, and those from the blank were mostly more negative than the measured ones.", "threshold_shift_of_all_cells_V": {"mean": -0.266, "standard_error": 0.083, "cells": 126, "mean_from_the_stack_with_no_layer": -0.01}, "r2SCAN": {"vacuum_step_hafnia_less_silica_eV": -2.272, "slab_gap_eV": 3.287, "highest_filled_state_shares": {"O": 0.95, "Si": 0.02, "Hf": 0.0, "Tm": 0.02}, "lowest_empty_state_shares": {"O": 0.4, "Si": 0.0, "Hf": 0.59, "Tm": 0.0}, "threshold_shift_V": 0.977, "largest_force_left_eV_per_angstrom": 0.305, "dopants": {"Tm": {"effective_coordination_number": 5.36, "oxygen_bond_angstrom": 2.218, "share_of_its_oxygens_on_Si": 0.55, "share_of_its_oxygens_on_Hf": 0.58}}, "Si_O_Si_bridges": 38, "oxygens_on_one_Si": 20, "O_O_bonds": 0}, "structure_from_the_learned_potentials": {"cell_angstrom": [10.5, 10.5, 29.0], "elements": "O O Si O O O O Si O O O Si O O O Si O Si Si O O O O O O O Si O Si Si O O O Si O O Si O Si O Si O O O O Si O O Si O Si O O O O Si O O Si O O Si Si O O Si Si O Si Si O O O O Hf O O O O O O O O O Hf Hf O Hf Hf O O Hf O Hf O O O Hf O Hf Hf O O O O O O Hf Hf O O O Hf Hf O O Hf O Hf O O Hf O O O Hf O O O O Hf Hf O Hf O O O Hf O O O O Hf Hf Tm O O O Tm O O O O Tm Tm Tm O Tm O O Tm Tm O O", "tags": "10001001100001100100101100100110101011111001100111110011100001001111001122121112221222121112211211212121222122111212121122221221111222112111212111111111111111111111", "positions_angstrom": [[6.409, 9.335, 9.804], [10.329, 9.98, 5.457], [3.38, 1.358, 6.16], [6.757, 5.049, 8.354], [2.103, 4.628, 11.624], [6.169, 8.656, 5.657], [4.841, 9.188, 7.839], [3.692, 8.428, 11.694], [4.713, 5.347, 13.574], [3.032, 5.545, 5.232], [8.821, 7.913, 5.533], [7.364, 7.682, 6.2], [7.902, 3.769, 6.385], [8.945, 9.24, 9.488], [2.612, 2.178, 10.268], [0.332, 0.782, 6.275], [10.494, 8.426, 7.565], [3.853, 2.17, 9.255], [10.331, 9.633, 8.654], [9.469, 2.91, 8.381], [10.214, 3.96, 11.281], [4.723, 3.605, 8.981], [5.89, 4.875, 10.991], [4.879, 0.912, 9.683], [10.488, 4.592, 6.677], [1.016, 7.548, 5.266], [8.373, 1.892, 9.137], [3.54, 8.05, 5.894], [9.413, 3.357, 6.82], [5.547, 5.91, 12.251], [8.358, 4.936, 17.875], [0.295, 0.471, 7.879], [9.154, 1.277, 10.393], [10.304, 8.426, 5.935], [4.445, 7.016, 11.662], [1.853, 0.997, 5.84], [0.686, 8.15, 11.159], [5.402, 0.556, 14.489], [1.226, 2.14, 15.389], [4.309, 9.427, 12.808], [6.418, 1.223, 15.586], [9.912, 2.078, 5.953], [6.963, 6.157, 5.896], [7.13, 2.81, 9.642], [0.988, 4.711, 9.161], [3.625, 4.202, 5.998], [1.872, 6.428, 7.397], [2.066, 8.405, 12.059], [7.545, 9.336, 8.656], [3.78, 9.076, 10.222], [6.143, 4.12, 9.565], [0.798, 9.247, 9.938], [3.558, 1.579, 7.767], [3.666, 2.724, 5.308], [8.428, 2.2, 17.929], [4.898, 9.836, 9.357], [2.861, 7.815, 16.198], [4.324, 0.111, 5.693], [2.386, 6.914, 5.914], [5.187, 4.408, 6.365], [7.48, 7.823, 7.8], [5.607, 9.62, 13.774], [4.714, 9.126, 6.238], [2.556, 3.998, 7.221], [1.442, 6.42, 14.191], [8.456, 6.184, 16.781], [0.794, 5.014, 10.741], [9.967, 8.494, 12.21], [6.7, 4.818, 6.742], [1.29, 4.928, 7.633], [0.528, 6.629, 10.739], [7.77, 0.484, 8.212], [6.525, 5.833, 23.704], [1.275, 8.587, 21.943], [10.148, 3.299, 18.352], [1.267, 5.859, 21.752], [8.9, 10.127, 17.961], [7.067, 9.569, 13.0], [4.812, 4.88, 17.867], [4.779, 8.588, 21.932], [4.778, 0.613, 21.747], [6.526, 0.582, 23.699], [4.597, 9.981, 18.081], [3.023, 5.834, 23.698], [10.028, 9.706, 22.241], [8.274, 1.87, 23.336], [3.003, 5.067, 15.958], [8.274, 7.118, 23.334], [1.23, 0.745, 19.678], [2.582, 2.412, 16.214], [8.469, 7.465, 17.872], [4.775, 1.871, 23.33], [4.774, 3.337, 21.941], [4.879, 0.744, 19.633], [5.715, 8.336, 14.797], [10.025, 8.271, 23.768], [2.985, 4.771, 19.964], [8.286, 0.872, 19.582], [6.523, 8.274, 23.755], [4.825, 6.101, 19.511], [4.775, 7.123, 23.325], [9.79, 6.232, 15.92], [6.523, 3.024, 23.765], [6.558, 4.74, 20.046], [1.271, 3.334, 21.94], [10.022, 5.829, 23.704], [8.281, 8.583, 21.943], [10.137, 8.641, 18.593], [10.02, 4.453, 22.234], [10.022, 3.022, 23.761], [1.085, 7.358, 17.97], [10.058, 4.653, 19.994], [8.192, 6.099, 19.71], [3.022, 4.455, 22.234], [9.986, 1.937, 19.889], [3.028, 8.273, 23.755], [1.407, 6.317, 16.131], [10.028, 0.581, 23.713], [9.119, 0.633, 16.094], [3.049, 7.308, 19.599], [3.023, 3.023, 23.761], [3.028, 9.706, 22.23], [8.281, 0.608, 21.756], [4.776, 5.858, 21.748], [4.889, 7.444, 17.78], [1.273, 1.87, 23.333], [3.03, 0.582, 23.697], [6.593, 1.921, 19.763], [5.825, 2.478, 16.356], [6.634, 9.941, 19.936], [3.04, 3.616, 17.719], [6.525, 4.455, 22.235], [8.272, 3.33, 21.941], [1.272, 7.12, 23.332], [1.544, 2.443, 18.684], [9.993, 7.192, 19.98], [8.272, 5.858, 21.752], [1.303, 5.99, 19.616], [10.071, 9.924, 20.164], [4.28, 2.382, 18.726], [1.271, 0.612, 21.752], [6.567, 7.238, 19.678], [6.532, 9.706, 22.23], [3.069, 8.628, 18.048], [0.951, 2.331, 11.684], [9.302, 9.342, 15.0], [0.757, 0.559, 15.309], [1.182, 4.825, 17.842], [6.417, 3.334, 18.183], [0.046, 0.53, 12.619], [6.922, 6.567, 12.735], [6.965, 10.495, 16.55], [3.022, 10.307, 20.126], [4.792, 6.455, 15.831], [8.764, 10.255, 11.765], [0.62, 9.487, 13.891], [7.89, 1.568, 14.895], [6.516, 8.872, 18.026], [10.405, 2.577, 16.328], [1.438, 2.849, 13.912], [7.766, 7.756, 14.168], [2.606, 4.775, 13.625], [1.297, 9.873, 18.173], [7.128, 6.397, 15.891]]}, "structure_after_r2SCAN": {"cell_angstrom": [10.5, 10.5, 29.0], "elements": "O O Si O O O O Si O O O Si O O O Si O Si Si O O O O O O O Si O Si Si O O O Si O O Si O Si O Si O O O O Si O O Si O Si O O O O Si O O Si O O Si Si O O Si Si O Si Si O O O O Hf O O O O O O O O O Hf Hf O Hf Hf O O Hf O Hf O O O Hf O Hf Hf O O O O O O Hf Hf O O O Hf Hf O O Hf O Hf O O Hf O O O Hf O O O O Hf Hf O Hf O O O Hf O O O O Hf Hf Tm O O O Tm O O O O Tm Tm Tm O Tm O O Tm Tm O O", "tags": "10001001100001100100101100100110101011111001100111110011100001001111001122121112221222121112211211212121222122111212121122221221111222112111212111111111111111111111", "positions_angstrom": [[6.445, 9.264, 9.797], [10.329, 9.98, 5.457], [3.38, 1.358, 6.16], [6.757, 5.049, 8.354], [2.352, 4.669, 11.318], [6.169, 8.656, 5.657], [4.841, 9.188, 7.839], [3.869, 8.396, 11.658], [5.296, 5.442, 13.404], [3.032, 5.545, 5.232], [8.821, 7.913, 5.533], [7.364, 7.682, 6.2], [7.902, 3.769, 6.385], [9.02, 9.183, 9.518], [2.795, 2.105, 10.262], [0.332, 0.782, 6.275], [10.494, 8.426, 7.565], [3.975, 2.133, 9.212], [10.331, 9.633, 8.654], [9.469, 2.91, 8.381], [10.39, 4.14, 11.435], [4.723, 3.605, 8.981], [6.039, 4.81, 10.918], [5.047, 0.922, 9.584], [10.488, 4.592, 6.677], [1.016, 7.548, 5.266], [8.423, 1.85, 9.139], [3.54, 8.05, 5.894], [9.413, 3.357, 6.82], [5.878, 6.021, 11.984], [9.091, 5.024, 17.301], [0.295, 0.471, 7.879], [9.24, 1.342, 10.432], [10.304, 8.426, 5.935], [4.564, 6.952, 11.501], [1.853, 0.997, 5.84], [0.811, 8.253, 11.086], [5.822, 0.626, 14.129], [1.857, 2.181, 15.018], [4.593, 9.201, 12.878], [6.981, 1.433, 14.95], [9.912, 2.078, 5.953], [6.963, 6.157, 5.896], [7.153, 2.751, 9.598], [0.914, 4.721, 9.146], [3.625, 4.202, 5.998], [1.872, 6.428, 7.397], [2.232, 8.467, 11.986], [7.626, 9.281, 8.717], [3.891, 9.168, 10.266], [6.19, 4.057, 9.498], [0.911, 9.318, 9.868], [3.558, 1.579, 7.767], [3.666, 2.724, 5.308], [9.094, 2.29, 17.344], [4.997, 9.839, 9.324], [3.487, 7.869, 15.651], [4.324, 0.111, 5.693], [2.386, 6.914, 5.914], [5.187, 4.408, 6.365], [7.48, 7.823, 7.8], [5.994, 9.576, 13.638], [4.714, 9.126, 6.238], [2.556, 3.998, 7.221], [2.102, 6.314, 13.708], [9.144, 6.261, 16.196], [0.917, 5.121, 10.715], [10.159, 8.636, 12.208], [6.7, 4.818, 6.742], [1.29, 4.928, 7.633], [0.654, 6.728, 10.703], [7.853, 0.442, 8.268], [7.224, 5.938, 23.102], [1.974, 8.692, 21.342], [10.821, 3.411, 17.846], [1.965, 5.965, 21.15], [9.493, 10.198, 17.386], [7.341, 9.518, 12.725], [5.541, 4.998, 17.302], [5.477, 8.694, 21.33], [5.476, 0.719, 21.145], [7.224, 0.688, 23.098], [5.237, 10.07, 17.455], [3.721, 5.94, 23.096], [10.726, 9.812, 21.639], [8.972, 1.975, 22.735], [3.644, 5.075, 15.539], [8.972, 7.224, 22.732], [1.903, 0.823, 19.087], [3.232, 2.449, 15.79], [9.104, 7.547, 17.276], [5.474, 1.977, 22.729], [5.472, 3.443, 21.34], [5.579, 0.808, 19.016], [6.387, 8.478, 14.794], [10.723, 8.377, 23.167], [3.676, 4.845, 19.347], [8.929, 0.952, 19.003], [7.221, 8.38, 23.154], [5.519, 6.228, 18.948], [5.473, 7.229, 22.724], [10.468, 6.433, 15.338], [7.221, 3.129, 23.163], [7.256, 4.837, 19.447], [1.969, 3.44, 21.339], [10.72, 5.935, 23.102], [8.979, 8.689, 21.342], [10.779, 8.729, 17.998], [10.719, 4.559, 21.632], [10.72, 3.127, 23.16], [1.746, 7.455, 17.432], [10.731, 4.753, 19.458], [8.854, 6.214, 19.118], [3.72, 4.56, 21.632], [10.644, 2.001, 19.302], [3.727, 8.379, 23.153], [2.078, 6.355, 15.618], [10.727, 0.687, 23.111], [9.654, 0.857, 15.65], [3.694, 7.401, 19.07], [3.721, 3.128, 23.159], [3.726, 9.812, 21.628], [8.979, 0.713, 21.154], [5.474, 5.964, 21.147], [5.51, 7.538, 17.298], [1.972, 1.976, 22.731], [3.728, 0.688, 23.096], [7.274, 2.026, 19.2], [6.619, 2.852, 15.548], [7.29, 10.032, 19.295], [3.715, 3.729, 17.235], [7.223, 4.56, 21.634], [8.97, 3.436, 21.339], [1.97, 7.226, 22.731], [2.231, 2.562, 18.196], [10.65, 7.3, 19.398], [8.971, 5.963, 21.15], [1.968, 6.109, 19.046], [10.744, 10.006, 19.567], [5.062, 2.454, 18.045], [1.969, 0.717, 21.15], [7.252, 7.356, 19.095], [7.23, 9.812, 21.628], [3.722, 8.702, 17.485], [1.169, 2.437, 11.502], [9.747, 9.541, 14.652], [1.345, 0.617, 15.105], [1.795, 4.92, 17.321], [7.099, 3.423, 17.576], [0.561, 0.647, 12.539], [7.241, 6.796, 12.233], [7.544, 10.923, 16.122], [3.717, 10.402, 19.525], [5.48, 6.384, 15.408], [9.03, 10.772, 12.214], [1.176, 9.547, 13.694], [8.434, 1.457, 14.068], [7.142, 8.992, 17.26], [11.012, 2.75, 15.82], [2.023, 2.838, 13.54], [8.409, 7.789, 13.588], [3.24, 4.681, 13.182], [1.953, 9.948, 17.605], [7.814, 6.368, 15.305]]}, "notes_on_the_results": {"known_limit": "Where our DFT code holds a lanthanide's 4f shell in the core, it uses pslibrary's PAW files with an added f projector. That projector was set by agreement with VASP, so a repeat in VASP isn't wholly independent. "}, "run_times": ["melt and quench of 2 cells with the learned potential PET-MAD, 64 runs (164 atoms): 2,026 to 4,630 s each on 4 vCPUs (AMD EPYC, Intel Xeon).", "r²SCAN relaxation in our DFT code, 127 runs (164 atoms): 117 to 1,345 s each on 16 vCPUs (AMD EPYC, Intel Xeon).", "HSE06 single point in our DFT code, 4 runs (164 atoms): 503 to 930 s each on 16 vCPUs (AMD EPYC, Intel Xeon)."]}